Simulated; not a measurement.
{"series": "The ions of La(NEtMe)2X, in the gas", "what_changes": "the ligand X", "about": "These values are gathered from the members' own records, and the series may have further members that aren't given here. A pair of members is compared in the methods that have both. The methods disagree on it if two put it in opposite orders, each by more than any stated margin, and it's otherwise too close to tell if one is within that margin. Signs are counted likewise. A percentage is null where the mean size is within the margin. Agreement between methods doesn't show that they're right.", "quantities": [{"quantity": "the vertical ionisation energy, in eV", "methods_and_checks": ["Single points in PySCF, in a triple-zeta basis with diffuse functions (quadruple zeta for CCSD(T)), on ωB97X-D3(BJ) structures, with a shared spin–orbit shift and, unless the value is vertical, zero-point energy. A member may never have been made. The check that follows covers only the members that are marked as within it. On 24 measured vertical ionisation energies of transition metals' compounds (d⁰ and d¹⁰ halides and oxides, metallocenes and two carbonyls), ωB97M-V is off by a mean of 0.22 eV (2.3%), which passes the limit of 5% that was set beforehand, as do its trends."], "members": [{"member": "LaH(NEtMe)2 (X = H)", "note": "LaH(NEtMe)2 has 1 further La–H contact at a bonding distance (2.72 Å).", "ωB97M-V": 7.48, "PBE0-D3(BJ)": 7.05, "r²SCAN-D4": 6.81, "B2GP-PLYP-D3(BJ)": 7.45}, {"member": "La(NH2)(NEtMe)2 (X = NH2, amido)", "ωB97M-V": 7.17, "PBE0-D3(BJ)": 6.7, "r²SCAN-D4": 6.42, "B2GP-PLYP-D3(BJ)": 7.15}, {"member": "La(NEtMe)2(OH) (X = OH, hydroxo)", "note": "La(NEtMe)2(OH) has 1 further La–C contact at a bonding distance (3.23 Å).", "ωB97M-V": 7.11, "PBE0-D3(BJ)": 6.76, "r²SCAN-D4": 6.51, "B2GP-PLYP-D3(BJ)": 7.11}], "agreement": {"margin": 0.05, "all methods": {"on_each_member's_sign": {"agree": 3, "disagree": 0}, "on_each_pair's_order": {"agree": 2, "disagree": 1}}, "PBE0-D3(BJ) against ωB97M-V": {"on_each_member's_sign": {"agree": 3, "disagree": 0}, "on_each_pair's_order": {"agree": 2, "disagree": 1}, "mean_difference": -0.417, "mean_absolute_difference_as_percent_of_the_mean_size": 5.7, "mean_absolute_difference_in_changes_between_members_as_percent_of_their_mean_size": 32.4}, "r²SCAN-D4 against ωB97M-V": {"on_each_member's_sign": {"agree": 3, "disagree": 0}, "on_each_pair's_order": {"agree": 2, "disagree": 1}, "mean_difference": -0.673, "mean_absolute_difference_as_percent_of_the_mean_size": 9.3, "mean_absolute_difference_in_changes_between_members_as_percent_of_their_mean_size": 40.5}, "B2GP-PLYP-D3(BJ) against ωB97M-V": {"on_each_member's_sign": {"agree": 3, "disagree": 0}, "on_each_pair's_order": {"agree": 2, "disagree": 0, "too_close_to_tell": 1}, "mean_difference": -0.0167, "mean_absolute_difference_as_percent_of_the_mean_size": 0.2, "mean_absolute_difference_in_changes_between_members_as_percent_of_their_mean_size": 8.1}}}, {"quantity": "the adiabatic ionisation energy, in eV", "methods_and_checks": ["Single points in PySCF, in a triple-zeta basis with diffuse functions (quadruple zeta for CCSD(T)), on ωB97X-D3(BJ) structures, with a shared spin–orbit shift and, unless the value is vertical, zero-point energy. A member may never have been made. Each ion has the lowest form that any start reached. Other isomers weren't searched for, and may lie lower. The check that follows covers only the members that are marked as within it. On 23 measured adiabatic ionisation energies of transition metals' compounds (small oxides, carbonyls, Cp compounds and three monofluorides), ωB97M-V is off by a mean of 0.22 eV (2.9%), which passes the limit of 5% that was set beforehand, as do its trends."], "members": [{"member": "LaH(NEtMe)2 (X = H)", "note": "LaH(NEtMe)2 has 1 further La–H contact at a bonding distance (2.72 Å).", "ωB97M-V": 6.75, "PBE0-D3(BJ)": 6.6, "r²SCAN-D4": 6.47, "B2GP-PLYP-D3(BJ)": 6.74}, {"member": "La(NH2)(NEtMe)2 (X = NH2, amido)", "ωB97M-V": 6.48, "PBE0-D3(BJ)": 6.36, "r²SCAN-D4": 6.27, "B2GP-PLYP-D3(BJ)": 6.48}, {"member": "La(NEtMe)2(OH) (X = OH, hydroxo)", "note": "La(NEtMe)2(OH) has 1 further La–C contact at a bonding distance (3.23 Å).", "ωB97M-V": 6.4, "PBE0-D3(BJ)": 6.29, "r²SCAN-D4": 6.22, "B2GP-PLYP-D3(BJ)": 6.4}], "agreement": {"margin": 0.05, "all methods": {"on_each_member's_sign": {"agree": 3, "disagree": 0}, "on_each_pair's_order": {"agree": 2, "disagree": 0, "too_close_to_tell": 1}}, "PBE0-D3(BJ) against ωB97M-V": {"on_each_member's_sign": {"agree": 3, "disagree": 0}, "on_each_pair's_order": {"agree": 3, "disagree": 0}, "mean_difference": -0.127, "mean_absolute_difference_as_percent_of_the_mean_size": 1.9, "mean_absolute_difference_in_changes_between_members_as_percent_of_their_mean_size": 11.4}, "r²SCAN-D4 against ωB97M-V": {"on_each_member's_sign": {"agree": 3, "disagree": 0}, "on_each_pair's_order": {"agree": 2, "disagree": 0, "too_close_to_tell": 1}, "mean_difference": -0.223, "mean_absolute_difference_as_percent_of_the_mean_size": 3.4, "mean_absolute_difference_in_changes_between_members_as_percent_of_their_mean_size": 28.6}, "B2GP-PLYP-D3(BJ) against ωB97M-V": {"on_each_member's_sign": {"agree": 3, "disagree": 0}, "on_each_pair's_order": {"agree": 3, "disagree": 0}, "mean_difference": -0.00333, "mean_absolute_difference_as_percent_of_the_mean_size": 0.1, "mean_absolute_difference_in_changes_between_members_as_percent_of_their_mean_size": 2.9}}}, {"quantity": "the adiabatic electron affinity, in eV", "methods_and_checks": ["Single points in PySCF, in a triple-zeta basis with diffuse functions (quadruple zeta for CCSD(T)), on ωB97X-D3(BJ) structures, with a shared spin–orbit shift and, unless the value is vertical, zero-point energy. A member may never have been made. Each ion has the lowest form that any start reached. Other isomers weren't searched for, and may lie lower. The check that follows covers only the members that are marked as within it. On 36 measured adiabatic electron affinities of transition metals' compounds (mostly oxides and carbonyls, with only two halides), ωB97M-V is off by a mean of 0.20 eV (9.8%), which passes the limit of 12% that was set beforehand, as do its trends."], "members": [{"member": "LaH(NEtMe)2 (X = H)", "note": "LaH(NEtMe)2 has 1 further La–H contact at a bonding distance (2.72 Å).", "ωB97M-V": 0.32, "PBE0-D3(BJ)": 0.46, "r²SCAN-D4": 0.51, "B2GP-PLYP-D3(BJ)": 0.42}, {"member": "La(NH2)(NEtMe)2 (X = NH2, amido)", "ωB97M-V": 0.22, "PBE0-D3(BJ)": 0.36, "r²SCAN-D4": 0.4, "B2GP-PLYP-D3(BJ)": 0.31}, {"member": "La(NEtMe)2(OH) (X = OH, hydroxo)", "note": "La(NEtMe)2(OH) has 1 further La–C contact at a bonding distance (3.23 Å).", "ωB97M-V": 0.26, "PBE0-D3(BJ)": 0.42, "r²SCAN-D4": 0.44, "B2GP-PLYP-D3(BJ)": 0.37}], "agreement": {"margin": 0.05, "all methods": {"on_each_member's_sign": {"agree": 3, "disagree": 0}, "on_each_pair's_order": {"agree": 1, "disagree": 0, "too_close_to_tell": 2}}, "PBE0-D3(BJ) against ωB97M-V": {"on_each_member's_sign": {"agree": 3, "disagree": 0}, "on_each_pair's_order": {"agree": 1, "disagree": 0, "too_close_to_tell": 2}, "mean_difference": 0.147, "mean_absolute_difference_as_percent_of_the_mean_size": 55.0, "mean_absolute_difference_in_changes_between_members_as_percent_of_their_mean_size": 20.0}, "r²SCAN-D4 against ωB97M-V": {"on_each_member's_sign": {"agree": 3, "disagree": 0}, "on_each_pair's_order": {"agree": 2, "disagree": 0, "too_close_to_tell": 1}, "mean_difference": 0.183, "mean_absolute_difference_as_percent_of_the_mean_size": 68.8, "mean_absolute_difference_in_changes_between_members_as_percent_of_their_mean_size": 10.0}, "B2GP-PLYP-D3(BJ) against ωB97M-V": {"on_each_member's_sign": {"agree": 3, "disagree": 0}, "on_each_pair's_order": {"agree": 1, "disagree": 0, "too_close_to_tell": 2}, "mean_difference": 0.1, "mean_absolute_difference_as_percent_of_the_mean_size": 37.5, "mean_absolute_difference_in_changes_between_members_as_percent_of_their_mean_size": 20.0}}}, {"quantity": "the peak of the total cross section for ionisation by electrons, in Å²", "methods_and_checks": ["The binary-encounter-Bethe (BEB) model, on PySCF's Hartree–Fock orbitals with its threshold moved to DFT's ionisation energy, or on G₀W₀'s levels from ωB97X-D3(BJ). Both have core potentials beyond Ne. On 1 measured peak cross section of a transition metal's compound, BEB on Hartree–Fock's levels is off by 0.30 Å² (2.0%), but that is too few to judge."], "members": [{"member": "LaH(NEtMe)2 (X = H)", "note": "LaH(NEtMe)2 has 1 further La–H contact at a bonding distance (2.72 Å).", "BEB on Hartree–Fock's levels": 27.0, "BEB on G₀W₀'s levels": 30.8}, {"member": "La(NH2)(NEtMe)2 (X = NH2, amido)", "BEB on Hartree–Fock's levels": 29.3, "BEB on G₀W₀'s levels": 33.7}, {"member": "La(NEtMe)2(OH) (X = OH, hydroxo)", "note": "La(NEtMe)2(OH) has 1 further La–C contact at a bonding distance (3.23 Å).", "BEB on Hartree–Fock's levels": 28.4, "BEB on G₀W₀'s levels": 32.7}], "agreement": {"BEB on G₀W₀'s levels against BEB on Hartree–Fock's levels": {"on_each_member's_sign": {"agree": 3, "disagree": 0}, "on_each_pair's_order": {"agree": 3, "disagree": 0}, "mean_difference": 4.17, "mean_absolute_difference_as_percent_of_the_mean_size": 14.8, "mean_absolute_difference_in_changes_between_members_as_percent_of_their_mean_size": 26.1}}}, {"quantity": "the mean static electronic polarisability, in Å³", "methods_and_checks": ["ωB97M-V without its VV10 term, in PySCF, with all electrons in x2c-TZVPPall and diffuse functions. The polarisability is the electronic part alone, from the dipole in small static fields. The check that follows covers only the members that are marked as within it. On 16 measured polarisabilities (of hydrides, halides, three metallocenes and OsO4), ωB97M-V is off by a mean of 0.31 Å³ (3.6%), which passes the limit of 6% that was set beforehand, as do its trends."], "members": [{"member": "LaH(NEtMe)2 (X = H)", "note": "LaH(NEtMe)2 has 1 further La–H contact at a bonding distance (2.72 Å).", "ωB97M-V": 22.7}, {"member": "La(NH2)(NEtMe)2 (X = NH2, amido)", "ωB97M-V": 23.3}, {"member": "La(NEtMe)2(OH) (X = OH, hydroxo)", "note": "La(NEtMe)2(OH) has 1 further La–C contact at a bonding distance (3.23 Å).", "ωB97M-V": 22.1}]}]}